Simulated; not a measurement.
{"step": "CH3CH* → CH3* + CH*", "face": "CoAl(110)", "about": "Part of a network of reactions for the thermal atomic layer deposition of CoAl on itself. The slab was cut from the crystal at rev-vdW-DF2's lattice (a = 2.839 Å), and is 6.2 Å thick, with its lowest 50% of atoms held and Al and Co outermost. It's the face that NiAl and RhAl have lowest in rev-vdW-DF2, and its surface energy is 5% above that of CoAl's own lowest, (210), at the middle of the film's range of chemical potentials. In rev-vdW-DF2's tests of this slab with Cl, CO and an adatom, a finer k-mesh than the energies' moved an energy of adsorption by up to 0.02 eV (0.8%), a wider cell (where the site was the same) by 0.006 eV (0.3%), and more held layers by 0.04 eV (1.9%), where the percentages are of those energies' mean size. The clean slab has no moment in rev-vdW-DF2, but r²SCAN+rVV10 has a magnetic state that is 41 meV an atom lower, which isn't used.", "method": "Plane-wave PAW DFT in our DFT code. rev-vdW-DF2 made the structures and vibrations, from starts that learned potentials proposed, and r²SCAN+rVV10, optB88-vdW and RPBE are single points on those structures. optB88-vdW is close kin to rev-vdW-DF2, so their agreement shows little, and RPBE has no dispersion, so it binds large fragments too weakly. A star marks what is adsorbed. Each fragment is alone in its cell on a clean face, where a film that grows is crowded and rough. Energies are electronic, with no zero-point energy unless they say so. The slab is Al32Co32, with its lowest 32 atoms held, in a cell of 0.91 nm² by 22.5 Å, with a dipole correction. Its k-mesh is 2×2 shifted for structures and 3×3 shifted for energies, which are extrapolated from a Gaussian smearing of 0.2 eV. Each energy had a search for lower electronic states. rev-vdW-DF2's also tested for a magnet, and the other methods have spin only where it found one. Wavenumbers are with the slab held still, so by the reduced mass the stretch of a bond to one of its atoms is too low, by up to about half where that atom is much the lighter. Reactants and products are each at their lowest found, and apart, from runs that aren't among those timed here. Atoms count as bonded within 1.22 times the sum of their covalent radii plus 0.1 Å, and hollows of different stacking aren't told apart.", "search": "The learned potential PET-MAD began 18 scans and 40 guesses with the bonds half made, and refined the lowest, which it also tried at 24 other places. Another learned potential climbed from 32 copies of the lowest tops. DFT tried 2 of the lowest paths, and a lower one may exist. Moves between sites and conformers are taken to be faster than the step. One calculator jumped between all these structures, which is the likely cause of any warning on its trajectory's energy.", "known_errors": ["Against 15 barriers of small molecules on Ru, Rh, Ir and NiAl, derived from measurements (three are those of functionals that match molecular beams, one of them RPBE), the mean absolute error was 0.41 eV (46% of the mean size) in rev-vdW-DF2, 0.50 (55%) in r²SCAN+rVV10, 0.35 (39%) in optB88-vdW and 0.16 (18%) in RPBE. On average rev-vdW-DF2 put the 7 from the gas 0.56 eV (77%) too low, the 5 splittings on the surface 0.29 eV (31%) too low and the 3 recombinations 0.28 eV (22%) too high. In rev-vdW-DF2, 29 differences between them of over 0.2 eV (0.87 on average) were 58% off, and 86% had the right sign. So rev-vdW-DF2 missed our pass mark (0.2 eV and 25%, with differences under 50% off and 85% right in sign). RPBE met it. Trends between faces are barely tested. No measured case had a halogen, a precursor or a large ligand, or was on Mo or a silicide.", "A random 162 steps were searched again on PET-MAD alone, about three times as hard and from another seed. In rev-vdW-DF2 its top was over 0.1 eV lower (about 14% of a typical barrier) in 24, and that much higher in 11. Only 10 of the lower ones were converged saddles that lead to the products, and those were at most 0.5 eV lower.", "As a test of the program alone, VASP made r²SCAN+rVV10 single points on the same structures for 1099 steps of smaller fragments without spin. Its barriers differed from our DFT code's by a mean 0.004 eV (0.6% of their mean size), and by at most 0.03."], "outcome": "The top is a saddle that was converged on DFT's forces, with a negative curvature along its mode. DFT relaxations from its two sides gave the structures before and after it. Those could stop at 0.05 eV/Å, so either may be a shelf and no true minimum.", "top_above_the_reactants_eV": {"rev-vdW-DF2": 1.16, "r²SCAN+rVV10": 1.27, "optB88-vdW": 1.13, "RPBE": 1.23, "range": "0.14 eV, 12% of their mean size (0.14 eV without RPBE)"}, "reaction_energy_eV": {"rev-vdW-DF2": -0.19, "r²SCAN+rVV10": -0.28, "optB88-vdW": -0.18, "RPBE": -0.06, "range": "0.22 eV, 124% of their mean size (0.10 eV without RPBE)", "signs": "agree"}, "rates": {"about": "By transition-state theory, at kT/h over the highest in free energy of the top and the two sides, with no tunnelling, diffusion or count of equivalent paths. Where two fragments meet, a constant is per site, and is to be multiplied by both coverages. The adsorbate's atoms vibrate harmonically on a rigid slab, with imaginary modes and those under 50 cm⁻¹ raised to that, which understates the entropy of what is loosely bound.", "°C": [200, 300, 400], "forward": {"rev-vdW-DF2_zero_point_change_to_the_top_eV": 0.0, "rev-vdW-DF2_prefactor_over_the_top_at_300_°C_per_s": "2.0e+12", "log10_rate_constant_per_s": {"rev-vdW-DF2": [-0.1, 2.1, 3.7], "r²SCAN+rVV10": [-1.2, 1.2, 2.9], "optB88-vdW": [0.2, 2.4, 3.9], "RPBE": [-0.8, 1.5, 3.2], "range": [1.4, 1.2, 1.0], "range_without_RPBE": [1.4, 1.2, 1.0]}}, "backward": {"rev-vdW-DF2_zero_point_change_to_the_top_eV": 0.06, "rev-vdW-DF2_prefactor_over_the_top_at_300_°C_per_s": "8.5e+12", "log10_rate_constant_per_s": {"rev-vdW-DF2": [-2.1, 0.5, 2.4], "r²SCAN+rVV10": [-4.2, -1.2, 0.9], "optB88-vdW": [-1.6, 0.9, 2.7], "RPBE": [-1.4, 1.1, 2.9], "range": [2.8, 2.3, 2.0], "range_without_RPBE": [2.6, 2.1, 1.8]}}}, "in_rev-vdW-DF2": {"apart": {"CH3CH*": "C to 2 Al and 2 Co; H to 1 Co", "CH3*": "C to 1 Al and 2 Co", "CH*": "C to 2 Al and 2 Co"}, "along_the_path": {"before": {"eV_against_the_top_on_the_structures_mesh": -0.9, "parting_C1–C3_Å": 1.49, "bonded": "C to 1 Al and 2 Co; C to 1 Co; H to 1 Co"}, "top": {"eV_against_the_top_on_the_structures_mesh": 0.0, "parting_C1–C3_Å": 1.94, "bonded": "C to 1 Al and 2 Co; C to 1 Co"}, "after": {"eV_against_the_top_on_the_structures_mesh": -1.11, "parting_C1–C3_Å": 2.88, "bonded": "C to 2 Al and 2 Co; C to 2 Co; H to 1 Co"}}, "at_the_top": {"bonds_to_the_slab_Å": {"C1–Co(s)": [1.85, 1.86], "C1–Al(s)": [2.19], "C3–Co(s)": [2.17]}, "own_bonds_Å": {"C1–H2": 1.1, "C3–H4": 1.1, "C3–H5": 1.09, "C3–H6": 1.1}, "bader_charge_e": -0.82, "bader_charges_e": {"C1": -0.78, "H2": 0.07, "C3": -0.17, "H4": 0.03, "H5": 0.03, "H6": 0.01}, "work_function_eV": {"clean": 5.0, "with_it": 4.53}, "d_band_centre_of_the_bonded_atoms_when_clean_eV": -0.72, "largest_move_of_a_slab_atom_Å": 0.29, "wavenumbers_cm-1": "452i 124 197 262 322 369 534 632 752 832 1062 1190 1375 1400 2863 2969 2983 3056", "structure_Å": "C1 0.00 0.00 1.22; H2 0.16 -0.54 2.17; C3 0.33 1.65 2.19; H4 -0.64 1.60 2.71; H5 1.14 1.27 2.83; H6 0.54 2.72 2.00; Al(s) 1.52 -0.95 -0.04; Co(s) 0.57 1.34 0.06; Co(s) -1.01 -0.78 -0.12"}}, "run_times": ["a search for a fragment's poses with the learned potential PET-MAD (70 atoms): 140 s on 16 vCPUs (AMD EPYC).", "a search for a step's saddles with the learned potential PET-MAD (70 atoms): 735 s on 16 vCPUs (AMD EPYC).", "rev-vdW-DF2 search for a saddle and its ends in our DFT code, with the learned potential PET-MAD choosing the steps (70 atoms): 495 s on 16 vCPUs (AMD EPYC).", "rev-vdW-DF2 relaxation of a slab in our DFT code (64 atoms): 17 s on 16 vCPUs (AMD EPYC).", "rev-vdW-DF2 single point on a slab in our DFT code, with a search for lower electronic states, 3 runs (64 to 70 atoms): 11 to 511 s each on 16 vCPUs (AMD EPYC).", "r²SCAN+rVV10 single point on a slab in our DFT code, with a search for lower electronic states, 2 runs (64 to 70 atoms): 62 to 95 s each on 16 vCPUs (AMD EPYC).", "optB88-vdW single point on a slab in our DFT code, with a search for lower electronic states, 2 runs (64 to 70 atoms): 23 to 28 s each on 16 vCPUs (AMD EPYC).", "RPBE single point on a slab in our DFT code, with a search for lower electronic states, 2 runs (64 to 70 atoms): 15 to 29 s each on 16 vCPUs (AMD EPYC).", "searches for saddles and their ends with a learned potential, and not DFT (70 atoms): 19 s on one shared H100.", "rev-vdW-DF2 force constants of an adsorbate by finite differences in our DFT code (70 atoms): 435 s on 16 vCPUs (AMD EPYC)."]}